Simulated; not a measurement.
{"formula": "HgRu2O6", "space_group": "P-31m", "property": "electric field gradients and quadrupole couplings", "method": {"name": "r²SCAN", "program": "dft", "known_error": "These runs use the DFT code's usual PAW data, as the ground state did."}, "notes": ["The gradients are for atoms at rest. Vzz is the tensor's principal value of largest size. A coupling is the size of eQVzz/h, for the isotope's tabulated quadrupole moment Q (Stone, IAEA, INDC(NDS)-0833, 2021).", "Spin–orbit coupling is left out, which can move the gradients at and beside Hg. In our tests it moved some heavy elements' by next to nothing, and Bi's in Bi₂Se₃ by over half.", "We haven't compared a gradient at Hg with measurement, so the known error doesn't cover it.", "The gradient at Ru depends on how its open d shell is filled, which spin–orbit coupling, left out here, can change. In our tests on four salts of Fe with nearly degenerate d orbitals, the splittings were mostly 1.6 to 3 times too large.", "The remaining notes are on the crystal's structure and ground state.", "The magnetic orders were compared without spin–orbit coupling, which is strong on Ru, and can change which is lowest.", "r²SCAN can choose the wrong magnetic order, or give one to a crystal that really has none."], "caution": "The crystal's structure or ground state is in some doubt; see the notes after the results.", "values": {"sites": {"Hg": {"Vzz_1e21_V_per_m2": 7.82, "asymmetry": 0.39, "isotope": "201Hg", "quadrupole_coupling_size_MHz": 73.2, "highest_NQR_line_MHz": 37.5}, "Ru": {"Vzz_1e21_V_per_m2": 3.67, "asymmetry": 0.58, "isotope": "101Ru", "quadrupole_coupling_size_MHz": 40.9, "highest_NQR_line_MHz": 11.6}, "O": {"Vzz_1e21_V_per_m2": -6.61, "asymmetry": 0.3, "isotope": "17O", "quadrupole_coupling_size_MHz": 4.09, "highest_NQR_line_MHz": 1.21}}}, "structure": {"cell": {"a": 5.19, "c": 4.791}, "sites": [["Hg", "1a", 0, 0, 0], ["Ru", "2d", "1/3", "2/3", 0.5], ["O", "6k", 0.3733, 0, 0.2811]], "relaxed_in": "r²SCAN", "starting_structure": "a calculated one from the Alexandria database"}, "ground_state": {"method": "r²SCAN", "program": "dft", "energy_above_hull_meV_per_atom": 36, "magnetic_order": "antiferromagnetic"}, "notes_on_the_results": {"notes": ["The gradients are those of the magnetic state, whose order, uneven filling of the orbitals or slight distortion can give a site a gradient or an asymmetry that the structure's symmetry forbids. Where it makes a site's atoms differ, the largest is given. Vzz runs from +3.05 to +7.82 at Hg and from −6.61 to −5.02 at O. An NQR line leaves out the hyperfine field of that order, which would split it.", "The remaining notes are on the crystal's structure and ground state.", "In its magnetic order, a distortion strains the crystal by up to 0.8% and shifts atoms by up to 0.05 Å, which is averaged out in the structure that is given.", "The ground state's band edges weren't searched for again with spin–orbit coupling, so its gap with that may be too wide.", "Without a U, the gap in r²SCAN of a compound with moments on an open d shell can be several times too narrow."]}, "run_times": {"this_property": ["r²SCAN single point with electric field gradients (36 atoms, 128 k-points, spin-polarised): 98 s on 16 vCPUs (Intel Xeon)."]}}